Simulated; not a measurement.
{"formula": "ZrS2", "space_group": "P-3m1", "property": "relaxed structure and formation energy", "method": {"name": "r²SCAN+rVV10", "program": "dft", "known_error": "On layered crystals in our tests, it missed measured formation enthalpies by 0.08 eV per atom and volumes by 1.9% on average. Its competing phases and elements may have used any of our builds. Put on one zero, their energies agreed within 0.13 meV per atom in nine of ten, but about one magnetic run in fifty ended in another state."}, "notes": ["The hull is built from a list of measured and predicted phases of these elements, in the same method. Most of those were relaxed by a learned potential and then loosely by DFT, which in a few left the potential's cell as it was.", "In our tests the cohesive energies of 22 transition metals missed by 0.4 eV per atom on average, and a compound carries its elements' errors in proportion.", "A crystal with this formula and space group has been made, but this one began from another, predicted structure, and needn't have the same arrangement of atoms.", "The formation energy is relative to ω-Zr (lower in r²SCAN+rVV10 than its usual form) and orthorhombic S₈.", "The relaxed crystal is itself among the listed phases, one from the Materials Project.", "The gap in r²SCAN+rVV10 is typically 20 to 30% too narrow, by our tests."], "structure": {"cell": {"a": 3.674, "c": 5.862}, "sites": [["Zr", "1a", 0, 0, 0], ["S", "2d", "1/3", "2/3", 0.2461]], "relaxed_in": "r²SCAN+rVV10", "before_relaxation": {"source": "a guess, made by putting other elements into another crystal's structure, and relaxing or resizing it with learned potentials", "space_group": "P-3m1", "cell": {"a": 3.71, "c": 21.128}, "sites": [["Zr", "1a", 0, 0, 0], ["Zr", "2c", 0, 0, 0.3499], ["S", "2d", "1/3", "2/3", 0.0677], ["S", "2d", "1/3", "2/3", 0.4177], ["S", "2d", "1/3", "2/3", 0.7178]]}}, "values": {"formation_energy_eV_per_atom": -1.796, "energy_above_hull_meV_per_atom": 0, "cohesive_energy_eV_per_atom": 5.84, "band_gap_eV": 1.16, "gap_is_direct": false, "least_direct_gap_eV": 1.8, "density_g_per_cm3": 3.76, "volume_Å3_per_atom": 22.85, "magnetic_order": "none", "dimensions_of_bonding": 2, "is_polar": false, "nearest_neighbours_Å": {"Zr–S": 2.57}, "neighbours": {"Zr": "6 S at 2.57 Å [ZrS₆ octahedron]", "S": "3 Zr at 2.57 Å"}, "shortest_distances_of_other_pairs_Å": {"Zr–Zr": 3.67}, "lowest_mixture_of_other_formulas": [{"formula": "Zr13S24", "space_group": "P-1", "share_of_atoms": 0.822, "formation_energy_eV_per_atom": -1.806, "structure_is_by_analogy": true}, {"formula": "ZrS3", "space_group": "P2_1/m", "share_of_atoms": 0.178, "formation_energy_eV_per_atom": -1.439, "structure_is_from": "the Materials Project"}], "energy_above_that_mixture_meV_per_atom": -55}, "measured": ["Measured: band gap 1.82 eV.", "Measured: band gap 1.7 eV.", "Measured: cohesive energy 5.98 eV per atom (heats of formation).", "Measured: density 3.87 g/cm³ (hexagonal).", "Measured: density 3.82 g/cm³ (pycnometry).", "Measured: density 3.82 g/cm³ (hexagonal, theoretical density).", "Measured: formation enthalpy -576.9 kJ/mol, or -1.993 eV per atom (at 298 K).", "Measured: formation enthalpy -577.4 kJ/mol (hexagonal, 298 K).", "Measured: formation enthalpy -135.3 kcal/mol (298 K)."], "notes_on_the_results": {"notes": ["DFT reaches this structure both by itself and after a learned potential has taken the relaxation's first steps. No distortion of lower symmetry was looked for, except any that an order of spins or orbitals brings, so the crystal may be unstable against one.", "The crystal's relaxation began in space group P-3m1 with 9 atoms in the primitive cell, and ended within 0.03 Å of a smaller cell in that group.", "Through its 6 S, Zr shares edges with 6 Zr.", "The strongest bonds, judged by their lengths, form layers, and the shortest contact between those is S–S at 3.66 Å.", "No moments survive from a start with parallel spins.", "The band gap is indirect, from a point near k = (0.06, 0.03, 0) to L. The least direct gap lies at Γ. Here k is in the reciprocal axes of the conventional cell."]}, "run_times": {"relaxation_and_ground_state": ["The learned potential PET-MAD, first guess at the structure, which DFT may not use (9 atoms): 11 s on 4 vCPUs (Intel Xeon).", "r²SCAN+rVV10 single point, 3 runs (spin-polarised): from 5 s (3 atoms, 144 k-points) to 9 s (9 atoms, 36 k-points) on 4 vCPUs (AMD EPYC), summing to 21 s.", "r²SCAN+rVV10 relaxation, 6 runs: from 5 s (3 atoms, 144 k-points, 5 steps) to 9 s (9 atoms, 27 k-points, 6 steps) on 4 vCPUs (AMD EPYC), summing to 43 s.", "r²SCAN+rVV10 relaxation (9 atoms, 225 k-points, 4 steps): 6 s on 16 vCPUs (AMD EPYC).", "r²SCAN+rVV10 single point with band energies, 2 runs (3 atoms, 144 k-points): 2 s (bands at 41 k-points) and 3 s (bands at 127 k-points) on 4 vCPUs (AMD EPYC).", "Together these used 6.9 vCPU-minutes."]}}